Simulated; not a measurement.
{"material": "amorphous As₃₇Ag₅S₅₈", "nominal_atomic_percent": {"Ag": 5.0, "As": 37.0, "S": 58.0}, "how_its_cells_were_made": "The learned potential PET-MAD-S 1.6 cooled 6 melts of about 100 atoms (starting temperature 1100 to 1400 K) at 12 to 15 K/ps, under 1 GPa and with its pressure corrected to DFT's, to 45% of their starting temperature, and then to 300 K in a few ps. VASP, in r²SCAN+rVV10 without spin, then relaxed each glass's atoms and volume at 0 K. The melts were cooled under a load, which was chosen to bring six trial glasses near their measured densities. So fast a quench leaves more disorder than a real glass has, and the composition may really crystallise or unmix.", "cell": "Number 4 of 6. One cell's values scatter about the glass's.", "atoms_in_the_cell": {"Ag": 5, "As": 37, "S": 58}, "structure": {"method": "A learned potential's quench, last relaxed in r²SCAN+rVV10 by our DFT code.", "cubic_cell_side_angstrom": 13.539, "positions_angstrom": {"Ag": [[8.46, 11.11, 3.35], [1.7, 11.46, 7.34], [5.38, 9.24, 6.67], [8.97, 8.81, 6.6], [9.07, 0.83, 11.73]], "As": [[5.11, 10.14, 3.04], [2.88, 7.36, 2.05], [10.15, 8.2, 11.98], [2.17, 8.96, 8.84], [13.09, 0.62, 7.04], [6.04, 10.61, 8.87], [4.87, 1.18, 2.24], [13.14, 6.04, 6.1], [5.47, 5.6, 7.75], [12.25, 10.5, 3.68], [12.57, 9.94, 10.04], [12.84, 13.16, 10.52], [9.02, 6.69, 9.02], [3.37, 6.0, 10.57], [4.99, 4.89, 0.39], [3.89, 12.91, 5.47], [7.01, 9.31, 13.19], [1.63, 5.55, 7.56], [8.96, 9.78, 10.24], [8.55, 11.94, 7.09], [4.11, 13.46, 10.37], [10.87, 13.47, 2.2], [7.55, 2.97, 8.72], [7.16, 5.87, 3.12], [10.44, 7.43, 3.22], [7.56, 2.6, 0.57], [3.65, 11.43, 11.68], [9.92, 0.73, 5.38], [11.41, 2.1, 12.83], [12.48, 5.85, 12.43], [10.87, 3.3, 8.84], [1.32, 8.36, 3.78], [1.48, 1.27, 3.35], [12.5, 4.52, 1.82], [3.81, 2.74, 6.89], [1.64, 2.85, 10.07], [1.8, 2.2, 0.21]], "S": [[9.02, 8.42, 0.33], [11.23, 1.11, 8.41], [1.94, 0.24, 1.31], [10.2, 5.68, 4.65], [3.8, 3.07, 9.16], [9.23, 2.92, 10.41], [7.03, 5.84, 0.82], [5.68, 3.07, 12.77], [6.72, 10.72, 1.41], [10.52, 12.16, 5.99], [7.73, 0.46, 0.2], [12.28, 0.22, 3.81], [2.14, 4.46, 11.64], [6.54, 2.64, 2.66], [7.5, 8.07, 10.14], [11.42, 11.76, 9.36], [13.07, 2.3, 1.01], [11.47, 13.38, 12.38], [13.41, 9.17, 2.26], [11.12, 8.84, 4.83], [2.99, 9.1, 0.62], [9.87, 6.12, 11.2], [4.77, 7.89, 3.17], [2.86, 4.64, 5.95], [7.54, 10.56, 5.61], [10.54, 8.13, 8.34], [5.27, 12.88, 12.2], [3.55, 10.68, 5.8], [5.88, 3.64, 6.53], [8.17, 7.88, 3.37], [3.18, 10.65, 1.95], [0.6, 6.19, 4.06], [6.71, 7.13, 6.72], [0.49, 2.65, 6.61], [4.75, 9.81, 10.46], [1.32, 0.17, 8.31], [9.13, 3.68, 7.29], [7.88, 0.47, 6.49], [1.81, 12.89, 4.53], [12.45, 3.1, 11.22], [9.11, 4.54, 3.36], [10.88, 5.07, 0.34], [0.48, 5.67, 0.68], [8.0, 10.95, 11.9], [5.36, 12.98, 3.67], [5.36, 12.68, 8.59], [0.46, 11.25, 11.22], [3.48, 2.41, 3.52], [0.12, 9.51, 8.01], [1.75, 1.16, 11.74], [10.74, 11.07, 2.1], [12.51, 3.85, 5.78], [12.16, 8.15, 12.87], [1.64, 7.58, 10.6], [8.95, 0.32, 3.36], [2.7, 7.53, 7.17], [4.65, 6.59, 12.36], [6.69, 4.92, 9.58]]}}, "density": {"method": "The volume that VASP's r²SCAN+rVV10 gave after the learned potential's quench.", "known_error": "It was about 4% under the measured density in 32 chalcogenide glasses and films.", "g_per_cm3": 3.46}, "thermal_conductivity": {"method": "Calculated by the harmonic theory of Allen and Feldman, in r²SCAN+rVV10 without spin, by our plane-wave PAW DFT code. That relaxed the cell's atoms again at its volume, to 0.003 eV/Å, and found its force constants by perturbation theory, at 420 eV and Γ. They were interpolated to 4×4×4 wavevectors, with the long-ranged forces of the Born charges. A mode's diffusivity sums its couplings to the others by the heat flux, and we gave that sum's delta function a Gaussian's standard deviation of 0.54 meV, which is four spacings of the lower half of the modes. The modes have Bose–Einstein statistics, and the structure is frozen at every temperature. Anharmonicity, the long free paths of sound waves, any electrons' heat and a film's interfaces are left out.", "known_error": "It usually reads low, and it failed its check on changes. For about 35 chalcogenide glasses and films at room temperature, it gave a median of about 0.75 of the measured value, and 0.6 to 1.15 for eight in ten. Most bulk selenides read about 0.7, as did Ge₂Sb₂Te₅, the best-measured film, while one laboratory's films and two Te-rich glasses mostly read high. It followed the changes among bulk Ge–Ga–Se glasses, but among like tellurides it did worse than assuming none. Other temperatures are unchecked, and many such glasses soften or crystallise below 600 K.", "at_300_k_w_per_m_k": 0.196, "along_x_y_and_z_at_300_k_w_per_m_k": [0.211, 0.206, 0.17], "by_temperature_w_per_m_k": {"100 K": 0.158, "150 K": 0.177, "200 K": 0.187, "250 K": 0.192, "300 K": 0.196, "400 K": 0.199, "500 K": 0.201, "600 K": 0.202}}, "dielectric_response": {"method": "Perturbation theory in r²SCAN+rVV10 by our DFT code, on one shifted k-point, with the ions' part from the harmonic modes at Γ. One soft mode can dominate that part in a cell.", "known_error": "These weren't checked against measurements, and defect levels in a quenched cell's gap can inflate them. In 99 chalcogenide cells the electronic constant was a median 6% above that of a method in VASP, and the static one 9%. In this cell, the program warned that the k-points may be too few for this response.", "electronic_dielectric_constant": 7.84, "static_dielectric_constant": 12.9, "mean_born_charges_e": {"Ag": 0.88, "As": 2.14, "S": -1.44}}, "run_times": ["r²SCAN+rVV10 relaxation, perturbation theory with a field and Allen–Feldman sums in our DFT code (100 atoms): 4,099 s on 16 vCPUs (Intel Xeon)."]}